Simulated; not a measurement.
{"formula": "RbTl4Br2Cl3", "space_group": "Immm", "property": "Bader charges", "method": {"name": "r²SCAN+rVV10, with Bader's analysis of the density", "program": "our DFT code", "known_error": "In our tests on over 100 crystals, our DFT code's and VASP's mean charges of an element differed by 0.01 e in the median, and by about 0.3 e at most, in perchlorates, where our DFT code's match a calculation with all the electrons."}, "notes": ["A Bader charge is not an oxidation state: in a salt it's usually smaller, and in an alloy it also counts how the atoms share the space.", "Our own script averages the atoms' charges, and gives any maximum of the density on a bond between two like atoms of a non-metal or metalloid to those atoms.", "The values leave out spin–orbit coupling.", "The remaining notes are on the crystal's structure and ground state.", "Without spin–orbit coupling, the gap in r²SCAN+rVV10 of a halide of Tl or Pb is typically about 10% too narrow.", "With spin–orbit coupling a gap in r²SCAN+rVV10 is usually too narrow, so it needn't be nearer the real one than the gap without."], "structure": {"cell": {"a": 4.583, "b": 6.498, "c": 22.998}, "sites": [["Rb", "2a", 0, 0, 0], ["Tl", "4i", 0, 0, 0.1957], ["Tl", "4i", 0, 0, 0.4029], ["Br", "4j", 0.5, 0, 0.3003], ["Cl", "2d", 0.5, 0, 0.5], ["Cl", "4j", 0.5, 0, 0.0994]], "relaxed_in": "r²SCAN+rVV10", "starting_structure": "a calculated one, made by putting other elements into a structure from the Materials Project or the Crystallography Open Database and relaxing it with the learned potential PET-OMat"}, "values": {"mean_charges_e": {"Rb": 0.85, "Tl": 0.7, "Br": -0.67, "Cl": -0.77}, "mean_basin_volumes_Å3": {"Rb": 28.1, "Tl": 32.9, "Br": 38.6, "Cl": 35.1}}, "ground_state": {"method": "r²SCAN+rVV10", "program": "our DFT code", "energy_above_hull_meV_per_atom": 32, "magnetic_order": "none"}, "run_times": {"this_property": ["Our DFT code, r²SCAN+rVV10 single point with Bader charges (10 atoms, 120 k-points): 18 s on 4 vCPUs (AMD EPYC)."]}}